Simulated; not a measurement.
{"formula": "Na5NpTe4", "space_group": "Immm", "property": "refractive index and optical absorption", "method": {"name": "r²SCAN+rVV10 by independent particles, moved to HSE06's gap, without excitons, local fields, phonons or spin–orbit coupling", "program": "dft", "known_error": "We have no test on magnets, and in our tests on 54 other crystals with direct gaps over 1.2 eV, it missed the refractive index measured below the gap by 3% on average."}, "notes": ["In a magnet one shift for all transitions is crude, and those within an ion's own shell, which colour many such crystals, are missing. With Np, spin–orbit coupling could lower the edge by anything from almost nothing to about 1.2 eV, and no value from this spectrum is corrected for that. If p, d or f levels of Np and Te form a band edge, spin–orbit coupling mixes them, which can brighten a weak or forbidden transition, though not one that parity forbids, and can shrink the spread between polarisations. r²SCAN+rVV10 misplaces the f levels of Np, so the transitions from or to them are unreliable.", "Spin–orbit coupling, which is left out, splits a partly filled f shell, and may change the gap and this spectrum markedly.", "The onsets share the error of HSE06's gap. We have no test on such magnets, and in our tests on four magnetic dioxides of actinides HSE06 missed the measured gap by 0.3 eV on average.", "The remaining notes are on the crystal's structure and ground state.", "A partly filled 5f shell has several states in r²SCAN, and a calculation can end in one that is up to 0.1 eV per atom above the lowest, with another gap and another ranking of the magnetic orders.", "The ground state's moments on neptunium are the spins alone, without the orbital moments that spin–orbit coupling brings. The real moments on neptunium, and their order, may be quite different, or they may vanish.", "With moments on an open 5f shell, the gap in r²SCAN+rVV10 was typically one to two thirds of HSE06's in our tests, both without spin–orbit coupling, which may narrow them.", "With spin–orbit coupling a gap in r²SCAN+rVV10 is usually too narrow, so it needn't be nearer the real one than the gap without.", "r²SCAN+rVV10 can choose the wrong magnetic order, or give one to a crystal that really has none."], "caution": "Some of these results are doubtful; see the notes after them.", "structure": {"cell": {"a": 4.74, "b": 8.482, "c": 16.863}, "sites": [["Na", "2a", 0, 0, 0], ["Na", "8l", 0, 0.2285, 0.3225], ["Np", "2d", 0.5, 0, 0.5], ["Te", "4h", 0, 0.2527, 0.5], ["Te", "4j", 0.5, 0, 0.305]], "relaxed_in": "r²SCAN+rVV10", "starting_structure": "a calculated one from the Alexandria database"}, "values": {"refractive_index_at_long_wavelengths": 2.21, "electronic_permittivity": 4.9, "refractive_index_at_589_nm": 2.41, "refractive_index_at_589_nm_by_polarisation": {"along a": 2.55, "along b": 2.32, "along c": 2.36}, "birefringence_at_long_wavelengths": 0.12, "birefringence_at_589_nm": 0.227, "abbe_number": null, "onset_of_direct_absorption_at_1_per_μm_eV": 2.6, "onset_above_band_gap_eV": 0.09, "onset_of_direct_absorption_at_10_per_μm_eV": 2.89, "direct_absorption_at_589_nm_per_μm": 0, "efficiency_of_an_ideal_solar_cell_0.5_μm_thick_by_direct_absorption_percent": 10.5}, "ground_state": {"method": "r²SCAN+rVV10", "program": "dft", "energy_above_hull_meV_per_atom": 67, "magnetic_order": "antiferromagnetic", "kind_of_order_is_decided_in_this_method": false}, "notes_on_the_results": {"notes": ["Every transition is moved up by 0.72 eV, which makes the least direct gap 2.54 eV, as in HSE06. The band gap in HSE06 is 2.51 eV, and without phonons nothing is absorbed between the two.", "The transition across r²SCAN+rVV10's least direct gap is forbidden or nearly so: its Kane energy 2|p|²/m is under 0.01 eV. The first transition at that point whose mean Kane energy is 1 eV or more lies 0.37 eV higher.", "Some polarisation reaches 1 per μm at 2.59 eV, and at 2.87 eV all of them do, a spread of 0.29 eV. By axis, it is first reached at 2.59 eV along a, 2.87 eV along b and 2.59 eV along c.", "Up to 10 eV, the mean ε₂, smoothed by 0.1 eV, has peaks of 3.2 at 3.5 eV, 6.6 at 4.5 eV and 6.8 at 6.6 eV.", "The mean index rises by 0.2716 from 656 to 486 nm, for an Abbe number of 5.2, which doesn't count, since the crystal absorbs at or near those wavelengths.", "Sunlight (AM1.5G) offers 6.0 mA/cm² above the band gap of 2.51 eV, of which a film 500 nm thick on a mirror, with no reflection at its front, absorbs 5.1. With only the radiative loss of a perfect absorber with that gap, a film's efficiency would be 10.5%.", "The order of its spins splits polarisations that the given structure makes alike, so the spread of the onsets is unsure, and the birefringence may owe something to that order.", "The remaining notes are on the crystal's structure and ground state.", "Its orders lie further apart than couplings of spins could put them, mostly by their fillings of the 5f orbitals, so the order is in doubt."]}, "run_times": {"this_property": ["HSE06 single point with band energies, 2 runs (20 atoms, 15 k-points, bands at 10 k-points, spin-polarised): 12 to 59 min each on 32 vCPUs (Intel Xeon).", "PBEsol+U single point, 2 runs (20 atoms, 6 k-points, spin-polarised): 19 to 46 s each on 4 vCPUs (Intel Xeon).", "PBEsol+U search for the lowest filling of the orbitals (20 atoms, 6 k-points, spin-polarised, light settings): 26 s on 4 vCPUs (Intel Xeon).", "r²SCAN+rVV10 single point with independent-particle optics, 2 runs (20 atoms, 60 k-points, spin-polarised): 18 min (1 k-point for the optics, 64 empty bands) and 49 min (140 empty bands, k·p interpolation between the k-points) on 16 vCPUs (Intel Xeon).", "Together these used 56 vCPU-hours."]}}